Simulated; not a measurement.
{"material": "P2₁3 PtAl(111) on P6/mmm YSi₂(11-20)", "family": "joints between two conductors", "design": {"substrate": "YSi2 P6/mmm", "film": "PtAl", "fit": 1}, "method": "One abrupt interface between two stoichiometric slabs in vacuum, at 0 K, with the film strained to the substrate. Indices are on the axes of each space group's standard setting. Each crystal was relaxed beforehand in r²SCAN+rVV10 in VASP. The learned potential PET-MAD ranked its faces and endings, and with D3 chose the arrangement, and but for magnetic metals and some other magnets set the film's thinning and inner displacements and each slab's far face, which DFT holds as they are. r²SCAN+rVV10 in our DFT code (PAW, 480 eV, dipole correction) relaxed up to 6 Å on each side of the interface, and the same atoms of each slab alone, for up to three pairs of endings. The values are those of the pair with the highest work of separation less the cost of its two cuts, which is the potential's less what the bare slabs gain in DFT.", "check_against_measurements": {"summary": "The works were compared with published values for 30 pairs. The 6 pairs of solid elements, whose values rest on estimated surface energies, were 0.27 J/m² off (root mean square), but the 24 of a metal on a carbide, nitride or boride, mostly measured as liquid drops and then raised by 28% (the median by which the solid metals' calculated surface energies exceed their liquids' measured surface tensions), were 1.3 J/m² too high on average, and their differences hardly beat predicting none (1.15 against 1.26 J/m²). The work functions of 41 faces, nearly all of elements, were 0.31 eV off, and 0.11 eV too low on average. Works between other compounds, and the distance, are unchecked. About a fifth of the library was added after this comparison: most of its magnets, ordered alloys and semimetals, every crystal of over 24 atoms, and those with Pr, Nd or a noble gas.", "properties": {"work of separation": {"bar": "missed, with an error in a change of 1.18 J/m², against a bar of 0.45 and 1.44 for predicting no change", "least_change_taken_as_resolved": "1.45 J/m²"}, "contact potential": {"bar": "missed, with an error in a change of 0.41 eV, against a bar of 0.30 and 0.82 for predicting no change", "least_change_taken_as_resolved": "0.45 eV"}}}, "warnings": ["Nothing tests whether the two crystals would react, or whether this interface could be grown. Other faces, endings or oxygen contents can give very different values."], "caution": "Some of these results are doubtful; see the notes after them.", "substrate": {"formula": "YSi2", "space_group": "P6/mmm", "lattice_lengths_A": [4.067, 4.067, 3.975], "face": "(11-20)", "cells_in_the_ending": 1, "outer_planes_before_relaxing": "YSi₂, YSi₂ at 2.0 Å", "bare_work_function_eV": 3.76}, "film": {"formula": "PtAl", "space_group": "P2_13", "lattice_lengths_A": [4.869, 4.869, 4.869], "face": "(111)", "cells_in_the_ending": 1, "outer_planes_before_relaxing": "PtAl, Pt₃ at 1.1 Å, Al₃ at 1.9 Å, PtAl at 2.9 Å", "note": "The lattice lengths are the unstrained crystal's, and the bare levels the strained film's.", "bare_work_function_eV": 4.63}, "fit": "2 cells of PtAl(111) on 3 of YSi₂(11-20), with [10-1] along [1-100], in 84.0 Å² and 134 atoms; the film is strained by +2.3% and +0.0% in the plane and −0.9% along its normal", "values": {"work_of_separation_J_per_m2": 3.13, "shortest_distance_across_A": 2.32, "contact_potential_eV": 0.87}, "standard_errors": {}, "definitions": {"work_of_separation_J_per_m2": "The energy to part the interface into two relaxed slabs, with the film still strained.", "shortest_distance_across_A": "The shortest distance between an atom of the substrate and one of the film.", "contact_potential_eV": "The film's work function less the substrate's, on the bare faces that join."}, "search": ["the learned potential PET-MAD, with D3's dispersion, relaxed 30 placings of 3 pairs of endings, and has a work of separation of 3.42 J/m² for this one", "YSi₂ ends, before relaxing and in one cell of its face, in YSi₂, YSi₂ at 2.0 Å", "PtAl ends, before relaxing and in one cell of its face, in PtAl, Pt₃ at 1.1 Å, Al₃ at 1.9 Å, PtAl at 2.9 Å", "PtAl is chiral, and the search may have laid it in either hand"], "other_endings": ["in the same DFT with PtAl ending in Pt₃, Al₃ at 0.9 Å, PtAl at 1.8 Å, Pt₃ at 2.8 Å, which ranks 0.30 J/m² behind: contact potential +1.45 eV and work of separation 2.89 J/m² (its joined cell's furthest atom, of Y, moved 0.42 Å)", "in the same DFT with PtAl ending in Al, Pt₃ at 0.9 Å, Al₃ at 1.8 Å, PtAl at 2.7 Å, which ranks 0.41 J/m² behind: contact potential +1.01 eV and work of separation 2.68 J/m² (its joined cell's furthest atom, of Si, moved 0.68 Å)"], "bonding": "shortest distance across 2.32 Å (Pt–Si, the film's atom first); contacts within 1.17 times their covalent radii and 0.7 Å of both atoms' shortest: Pt–Si 11.9 per nm² at 2.32–2.56 Å, Al–Si 3.6 per nm² at 2.55–2.59 Å, Pt–Y 7.1 per nm² at 2.81–3.14 Å, Al–Y 6.0 per nm² at 2.98–3.54 Å", "structure": {"cell_A": [[0.0, 7.044, 0.0], [-11.926, 0.0, 0.0], [0.0, 0.0, 38.4]], "symbols": "Y Si Si Y Si Si Y Si Si Y Si Si Y Si Si Y Si Si Y Si Si Y Si Si Y Si Si Y Si Si Y Si Si Y Si Si Y Si Si Y Si Si Y Si Si Y Si Si Y Si Si Y Si Si Al Al Al Pt Pt Pt Al Pt Al Al Al Pt Pt Pt Al Pt Al Al Al Pt Pt Pt Al Pt Al Al Al Pt Pt Pt Al Pt Al Al Al Pt Pt Pt Al Pt Al Al Al Pt Pt Pt Al Pt Al Al Al Pt Pt Pt Al Pt Al Al Al Pt Pt Pt Al Pt Al Al Al Pt Pt Pt Al Pt Al Al Al Pt Pt Pt Al Pt", "substrate_atoms": 54, "positions_from_the_learned_potential_A": [[-7.96, 3.53, 7.28], [-5.96, 1.23, 7.01], [-5.97, 5.83, 7.01], [-7.95, 0.01, 9.07], [-5.97, 4.73, 9.09], [-5.97, 2.32, 9.09], [-7.95, 3.53, 11.12], [-5.96, 1.17, 11.11], [-5.96, 5.88, 11.11], [-7.93, 0.01, 13.13], [-5.93, 4.66, 13.1], [-5.94, 2.29, 13.17], [-7.95, 3.6, 14.91], [-5.99, 1.3, 15.37], [-5.96, 5.88, 15.14], [-7.99, 6.83, 17.0], [-6.02, 4.58, 17.19], [-7.28, 2.58, 17.46], [-3.98, 3.53, 7.28], [-1.99, 1.23, 7.01], [-1.99, 5.83, 7.01], [-3.98, 0.01, 9.07], [-1.99, 4.73, 9.09], [-1.99, 2.32, 9.09], [-3.98, 3.53, 11.12], [-1.99, 1.17, 11.11], [-1.98, 5.88, 11.11], [-3.96, 0.01, 13.14], [-1.99, 4.66, 13.13], [-1.98, 2.3, 13.19], [-3.97, 3.55, 15.1], [-2.01, 1.41, 15.48], [-1.97, 5.99, 15.12], [-3.96, 6.96, 17.04], [-1.94, 4.84, 17.18], [-2.2, 2.39, 17.71], [-0.0, 3.53, 7.28], [-9.94, 1.23, 7.01], [-9.94, 5.83, 7.01], [-0.0, 0.01, 9.07], [-9.94, 4.73, 9.09], [-9.94, 2.32, 9.09], [-0.0, 3.53, 11.12], [-9.94, 1.17, 11.11], [-9.94, 5.88, 11.11], [-0.02, 0.01, 13.11], [-10.0, 4.72, 13.11], [-9.95, 2.39, 13.07], [-0.02, 3.56, 15.12], [-10.0, 1.15, 15.01], [-9.98, 5.83, 15.16], [-0.01, 0.03, 17.06], [-9.91, 4.66, 17.19], [-9.71, 2.34, 16.97], [-10.21, 3.73, 31.39], [-1.45, 3.22, 31.38], [-0.29, 6.31, 31.39], [-11.55, 1.6, 30.76], [-2.57, 5.5, 30.75], [-3.78, 2.61, 30.75], [-1.99, 0.89, 29.93], [-0.01, 4.43, 29.57], [-2.4, 3.76, 28.75], [-11.3, 6.87, 28.75], [-10.19, 2.65, 28.75], [-3.59, 1.56, 27.92], [-0.64, 1.98, 27.91], [-1.76, 6.21, 27.91], [-0.01, 4.42, 27.03], [-3.98, 4.44, 26.84], [-0.38, 0.24, 25.99], [-3.38, 6.87, 25.99], [-2.24, 2.66, 26.0], [-1.63, 5.1, 25.14], [-10.54, 5.52, 25.12], [-11.71, 2.67, 25.13], [-3.99, 4.43, 24.25], [-1.99, 0.91, 24.07], [-10.33, 3.74, 23.23], [-1.4, 3.33, 23.22], [-0.25, 6.2, 23.22], [-11.6, 1.56, 22.33], [-2.6, 5.51, 22.3], [-3.74, 2.66, 22.35], [-2.02, 0.86, 21.45], [-0.02, 4.42, 21.32], [-2.38, 3.72, 20.43], [-11.42, 6.8, 20.43], [-10.19, 2.76, 20.49], [-3.62, 1.57, 19.51], [-0.63, 1.95, 19.48], [-1.78, 6.06, 19.38], [-11.91, 4.27, 18.76], [-9.92, 0.95, 18.79], [-4.24, 0.21, 31.39], [-7.41, 6.74, 31.38], [-6.25, 2.78, 31.39], [-5.59, 5.13, 30.76], [-8.53, 1.97, 30.75], [-9.74, 6.13, 30.75], [-7.95, 4.41, 29.93], [-5.97, 0.91, 29.57], [-8.36, 0.24, 28.75], [-5.34, 3.34, 28.75], [-4.23, 6.17, 28.75], [-9.55, 5.08, 27.92], [-6.6, 5.5, 27.91], [-7.73, 2.68, 27.91], [-5.98, 0.9, 27.03], [-9.94, 0.92, 26.84], [-6.34, 3.76, 25.99], [-9.35, 3.34, 25.99], [-8.2, 6.19, 26.0], [-7.59, 1.58, 25.14], [-4.58, 2.0, 25.12], [-5.74, 6.19, 25.13], [-9.95, 0.9, 24.25], [-7.96, 4.43, 24.07], [-4.33, 0.21, 23.24], [-7.37, 6.86, 23.25], [-6.2, 2.71, 23.24], [-5.57, 5.13, 22.3], [-8.57, 2.02, 22.4], [-9.71, 6.16, 22.34], [-7.92, 4.5, 21.48], [-5.94, 0.92, 21.43], [-8.25, 0.19, 20.49], [-5.35, 3.36, 20.42], [-4.18, 6.2, 20.35], [-9.55, 5.19, 19.49], [-6.46, 5.58, 19.38], [-7.73, 2.7, 19.75], [-5.98, 1.0, 18.95], [-3.94, 4.21, 18.31]], "relaxed_positions_A": [[-7.96, 3.53, 7.28], [-5.96, 1.23, 7.01], [-5.97, 5.83, 7.01], [-7.95, 0.01, 9.07], [-5.97, 4.73, 9.09], [-5.97, 2.32, 9.09], [-7.95, 3.53, 11.12], [-5.96, 1.17, 11.11], [-5.96, 5.88, 11.11], [-7.94, 0.03, 13.08], [-5.93, 4.66, 13.12], [-5.93, 2.29, 13.16], [-7.95, 3.57, 14.91], [-5.96, 1.35, 15.37], [-5.95, 5.93, 15.12], [-7.97, 6.94, 16.97], [-5.99, 4.64, 17.17], [-7.18, 2.63, 17.44], [-3.98, 3.53, 7.28], [-1.99, 1.23, 7.01], [-1.99, 5.83, 7.01], [-3.98, 0.01, 9.07], [-1.99, 4.73, 9.09], [-1.99, 2.32, 9.09], [-3.98, 3.53, 11.12], [-1.99, 1.17, 11.11], [-1.98, 5.88, 11.11], [-3.96, 0.02, 13.09], [-1.99, 4.64, 13.16], [-1.97, 2.26, 13.18], [-3.97, 3.59, 15.05], [-2.01, 1.48, 15.51], [-1.99, 6.08, 15.11], [-3.95, 7.01, 17.02], [-1.94, 4.88, 17.15], [-2.22, 2.41, 17.76], [-0.0, 3.53, 7.28], [-9.94, 1.23, 7.01], [-9.94, 5.83, 7.01], [-0.0, 0.01, 9.07], [-9.94, 4.73, 9.09], [-9.94, 2.32, 9.09], [-0.0, 3.53, 11.12], [-9.94, 1.17, 11.11], [-9.94, 5.88, 11.11], [-0.02, 0.02, 13.06], [-9.99, 4.73, 13.12], [-9.95, 2.39, 13.05], [-0.01, 3.6, 15.1], [-10.0, 1.22, 15.03], [-9.97, 5.89, 15.14], [-0.02, 0.08, 17.03], [-9.94, 4.72, 17.2], [-9.68, 2.41, 16.99], [-10.21, 3.71, 31.41], [-1.45, 3.2, 31.4], [-0.29, 6.29, 31.41], [-11.56, 1.58, 30.78], [-2.57, 5.48, 30.77], [-3.78, 2.59, 30.77], [-1.99, 0.87, 29.95], [-0.01, 4.41, 29.59], [-2.4, 3.74, 28.77], [-11.3, 6.84, 28.77], [-10.19, 2.63, 28.77], [-3.59, 1.54, 27.94], [-0.64, 1.96, 27.93], [-1.76, 6.19, 27.93], [-0.02, 4.4, 27.05], [-3.98, 4.42, 26.86], [-0.38, 0.22, 26.01], [-3.39, 6.85, 26.02], [-2.24, 2.64, 26.02], [-1.63, 5.08, 25.16], [-10.55, 5.5, 25.15], [-11.71, 2.65, 25.15], [-3.99, 4.41, 24.27], [-2.0, 0.89, 24.09], [-10.33, 3.73, 23.24], [-1.4, 3.31, 23.24], [-0.26, 6.2, 23.25], [-11.59, 1.54, 22.36], [-2.61, 5.51, 22.33], [-3.75, 2.63, 22.37], [-2.02, 0.85, 21.47], [-0.03, 4.43, 21.34], [-2.39, 3.74, 20.47], [-11.39, 6.8, 20.44], [-10.21, 2.74, 20.5], [-3.61, 1.56, 19.56], [-0.66, 1.96, 19.53], [-1.77, 6.06, 19.41], [-11.93, 4.27, 18.76], [-9.94, 0.96, 18.78], [-4.25, 0.19, 31.41], [-7.41, 6.72, 31.4], [-6.25, 2.76, 31.41], [-5.59, 5.1, 30.78], [-8.53, 1.95, 30.77], [-9.75, 6.11, 30.77], [-7.96, 4.39, 29.95], [-5.98, 0.89, 29.59], [-8.36, 0.22, 28.77], [-5.34, 3.32, 28.77], [-4.23, 6.15, 28.77], [-9.55, 5.06, 27.94], [-6.6, 5.48, 27.93], [-7.73, 2.66, 27.93], [-5.98, 0.88, 27.05], [-9.95, 0.9, 26.86], [-6.34, 3.74, 26.01], [-9.35, 3.32, 26.02], [-8.2, 6.17, 26.02], [-7.6, 1.56, 25.16], [-4.58, 1.98, 25.15], [-5.74, 6.17, 25.15], [-9.95, 0.88, 24.27], [-7.96, 4.41, 24.09], [-4.33, 0.2, 23.26], [-7.37, 6.83, 23.26], [-6.22, 2.7, 23.25], [-5.57, 5.09, 22.32], [-8.58, 2.01, 22.41], [-9.71, 6.13, 22.35], [-7.92, 4.48, 21.47], [-5.95, 0.89, 21.45], [-8.27, 0.18, 20.49], [-5.34, 3.35, 20.42], [-4.2, 6.17, 20.36], [-9.56, 5.14, 19.5], [-6.48, 5.58, 19.38], [-7.73, 2.67, 19.74], [-5.96, 0.99, 18.97], [-3.93, 4.23, 18.33]], "largest_force_eV_per_A": 0.038}, "notes_on_the_results": {"warnings": ["The joined cell has rearranged, moving an atom of Si in YSi₂ by 1.3 Å, and another search could end elsewhere."]}, "run_times": ["structure search with the learned potential PET-MAD and D3 (134 atoms): 191 s on 16 vCPUs (Intel Xeon).", "r²SCAN+rVV10 relaxation of a slab in our DFT code, 7 runs (54 to 134 atoms): 42 to 578 s each on 16 vCPUs (AMD EPYC, Intel Xeon).", "r²SCAN+rVV10 single point of a slab in our DFT code, 7 runs (54 to 134 atoms): 50 to 433 s each on 16 vCPUs (AMD EPYC, Intel Xeon)."]}